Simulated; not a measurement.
{"formula": "Bi2MnGaO6", "space_group": "P1", "property": "refractive index and optical absorption", "method": {"name": "r²SCAN+U by independent particles, moved to HSE06's gap, without excitons, local fields, phonons or spin–orbit coupling", "program": "dft", "known_error": "We have no test on magnets, and in our tests on 54 other crystals with direct gaps over 1.2 eV, it missed the refractive index measured below the gap by 3% on average."}, "notes": ["In a magnet one shift for all transitions is crude, and those within an ion's own shell, which colour many such crystals, are missing. If p, d or f levels of Bi form a band edge, spin–orbit coupling mixes them, which can brighten a weak or forbidden transition, though not one that parity forbids, and can shrink the spread between polarisations.", "The onsets share the error of HSE06's gap. In our tests on 44 magnetic insulators of 3d metals, HSE06 missed the measured gap, mostly an edge of absorption, by 0.7 eV on average, and was usually too wide.", "Coordinates of k are in the reciprocal axes of the conventional cell.", "The remaining notes are on the crystal's structure and ground state.", "In our tests on oxides, the gap in r²SCAN with a U missed measured ones by 0.5 eV on average, and was about as often too wide as too narrow.", "r²SCAN+U can choose the wrong magnetic order, or give one to a crystal that really has none."], "values": {"refractive_index_at_long_wavelengths": 2.34, "electronic_permittivity": 5.47, "refractive_index_at_589_nm": 2.45, "refractive_index_at_589_nm_by_polarisation": {"at 55° from c": 2.36, "at 17° from b": 2.47, "at 12° from a": 2.51}, "birefringence_at_long_wavelengths": 0.143, "birefringence_at_589_nm": 0.153, "abbe_number": null, "onset_of_direct_absorption_at_1_per_μm_eV": 2.73, "onset_above_band_gap_eV": 0.24, "onset_of_direct_absorption_at_10_per_μm_eV": 4.35, "direct_absorption_at_589_nm_per_μm": 0, "efficiency_of_an_ideal_solar_cell_0.5_μm_thick_by_direct_absorption_percent": 7.2}, "structure": {"cell": {"a": 5.39, "b": 5.477, "c": 5.622, "alpha": 118.25, "beta": 117.44, "gamma": 90.56}, "sites": [["Bi", "1a", 0, 0, 0], ["Bi", "1a", 0.4783, 0.4956, 0.9888], ["Mn", "1a", 0.7627, 0.3367, 0.5541], ["Ga", "1a", 0.273, 0.8328, 0.5583], ["O", "1a", 0.0665, 0.1557, 0.5666], ["O", "1a", 0.106, 0.6539, 0.113], ["O", "1a", 0.4462, 0.1094, 0.0482], ["O", "1a", 0.5382, 0.6084, 0.6535], ["O", "1a", 0.6004, 0.1266, 0.6665], ["O", "1a", 0.9668, 0.6432, 0.5616]], "relaxed_in": "r²SCAN+U (U = 1.7 eV on Mn)", "starting_structure": "a calculated one from the Alexandria database"}, "ground_state": {"method": "r²SCAN+U", "program": "dft", "energy_above_hull_meV_per_atom": 48, "magnetic_order": "ferromagnetic"}, "notes_on_the_results": {"notes": ["Every transition is moved up by 1.27 eV, which makes the least direct gap 2.73 eV, as in HSE06. The band gap in HSE06 is 2.49 eV, and without phonons nothing is absorbed between the two.", "The transition across r²SCAN+U's least direct gap, at a point near k = (0.48, 0.47, −0.23), is weak: its Kane energy 2|p|²/m is 0.43 eV, as a mean over polarisations. The first transition at that point whose mean Kane energy is 1 eV or more lies 2.69 eV higher.", "Some polarisation reaches 1 per μm at 2.73 eV, and at 2.92 eV all of them do, a spread of 0.19 eV. The first polarisation lies at 54° from c and the last at 5° from b, 90° apart.", "Up to 10 eV, the mean ε₂, smoothed by 0.1 eV, has peaks of 1.2 at 3.2 eV and 8.8 at 7.9 eV.", "The mean index rises by 0.1171 from 656 to 486 nm, for an Abbe number of 12.4, which doesn't count, since the crystal absorbs at or near those wavelengths.", "Sunlight (AM1.5G) offers 6.3 mA/cm² above the band gap of 2.49 eV, of which a film 500 nm thick on a mirror, with no reflection at its front, absorbs 3.6 by direct transitions. With only the radiative loss of a perfect absorber with that gap, a film's efficiency would be 7.2%.", "The remaining notes are on the crystal's structure and ground state.", "The gap depends on the magnetic order: on the k-points of the final runs in r²SCAN+U, an order with opposed spins at +3.8 meV per Mn has a gap about 0.4 eV wider than the given order's."]}, "run_times": {"this_property": ["HSE06 single point with band energies (10 atoms, 4×4×4 k-mesh, bands at 2 k-points, spin-polarised): 32 s on 16 vCPUs (AMD EPYC).", "r²SCAN+U single point with independent-particle optics (10 atoms, 392 k-points, 83 bands, k·p interpolation between the k-points, spin-polarised): 99 s on 16 vCPUs (AMD EPYC).", "r²SCAN+U single point with independent-particle optics (10 atoms, 392 k-points, 1 k-point for the optics, 19 empty bands, spin-polarised): 68 s on 16 vCPUs (AMD EPYC).", "Together these used 53 vCPU-minutes."]}}